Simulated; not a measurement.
{"formula": "TiNb", "space_group": "P2_1/m", "property": "plasma frequency and Fermi velocity", "method": {"name": "r²SCAN", "program": "The DFT code and BoltzTraP2 26.3.1", "known_error": "In our tests on 28 metals, its plasma frequencies missed the measured ones by 13% in the median and were mostly too high, most of all in the magnets Fe and FeSn, at 1.7 and 2.6 times the measured."}, "notes": ["BoltzTraP2 interpolated the bands from 5365 irreducible k-points. The sums over the Fermi surface are at 300 K, without spin–orbit coupling. The plasma frequency is Drude's, unscreened. All electrons are taken to have one mean free path λ, which isn't calculated. Correlations that make electrons heavier are left out.", "These are the figures of the magnetic order that is given, and can change much with that order."], "caution": "The crystal's structure or ground state is in some doubt; see the notes after the results.", "values": {"plasma_frequency_eV": 3.01, "rms_fermi_velocity_1e5_m_per_s": 2.27, "resistivity_times_mean_free_path_1e-16_ohm_m2": 13.7, "lowest_plasma_frequency_eV": 2.54, "highest_plasma_frequency_eV": 3.37, "resistivity_times_mean_free_path_along_best_axis_1e-16_ohm_m2": 11.6, "resistivity_times_mean_free_path_along_worst_axis_1e-16_ohm_m2": 17.4, "spin_polarisation_of_current_percent": 8}, "structure": {"cell": {"a": 5.717, "b": 4.608, "c": 8.419, "beta": 107.58}, "sites": [["Ti", "2e", 0.0207, 0.25, 0.0857], ["Ti", "2e", 0.1313, 0.25, 0.757], ["Ti", "2e", 0.5228, 0.25, 0.0898], ["Nb", "2e", 0.2865, 0.25, 0.4171], ["Nb", "2e", 0.627, 0.25, 0.7556], ["Nb", "2e", 0.7903, 0.25, 0.4219]], "relaxed_in": "r²SCAN", "starting_structure": "a calculated one from the Open Quantum Materials Database"}, "ground_state": {"method": "r²SCAN", "program": "dft", "energy_above_hull_meV_per_atom": 39, "magnetic_order": "ferrimagnetic", "kind_of_order_is_decided_in_this_method": false}, "notes_on_the_results": {"notes": ["The plasma frequency is 3.37 eV at 7° from a, 3.04 along b and 2.54 at 7° from the normal to the ab plane, with a root mean square of 3.01.", "The resistivity times λ is 11.6 × 10⁻¹⁶ Ω m² at 8° from the normal to the bc plane, 13.4 along b and 17.4 at 8° from c, with a harmonic mean of 13.7.", "The mean plasma frequency is 2.21 eV for the majority spin and 2.04 eV for the minority spin, which add in squares. In these sums the two spins have 0.60 and 0.58 states per eV and atom, with root-mean-square velocities of 2.33 and 2.20 × 10⁵ m/s. With one relaxation time, the current's spin polarisation is 8%, in favour of the majority spin.", "The remaining notes are on the crystal's structure and ground state.", "DFT often gives a metal weak moments that the real one lacks, so this one's may not be real."]}, "run_times": {"this_property": ["r²SCAN single point with band energies, 21 runs (12 atoms, 420 k-points, spin-polarised): from 41 s (bands at 104 k-points) to 74 s (bands at 320 k-points) on 16 vCPUs (AMD EPYC), summing to 21 min.", "BoltzTraP2, band interpolation and Boltzmann transport, 4 runs (12 atoms): from 4 s (24 bands, 104 irreducible k-points) to 26 s (26 bands, 1,943 irreducible k-points) on 4 vCPUs (AMD EPYC), summing to 43 s.", "BoltzTraP2, band interpolation and Boltzmann transport (12 atoms, 26 bands, 5,365 irreducible k-points): 1.8 min on 32 vCPUs (AMD EPYC).", "Together these used 6.5 vCPU-hours."]}}